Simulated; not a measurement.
{"formula": "Sr2CdRhO6", "space_group": "P2_1/c", "property": "effective masses", "method": {"name": "r²SCAN without spin–orbit coupling or phonons, as the bare bands' conductivity masses, averaged over each edge's carriers at 300 K", "program": "The DFT code and BoltzTraP2 26.3.1"}, "notes": ["A carrier's mass is the harmonic mean over directions.", "The distance to the next band is the least at one k-point, among the states within 0.1 eV of the edge.", "The moments are held in their order, which a real crystal may have lost at 300 K. Another order, even of nearly the same energy, can halve or double a heavy mass.", "Values are capped at 50 mₑ. A heavier mass is only rough, and the interpolation's noise can make it far too light.", "The remaining notes are on the crystal's structure and ground state.", "r²SCAN can choose the wrong magnetic order, or give one to a crystal that really has none."], "caution": "Some of these results are doubtful; see the notes after them.", "structure": {"cell": {"a": 5.698, "b": 5.832, "c": 9.876, "beta": 125.01}, "sites": [["Sr", "4e", 0.26, 0.0482, 0.7496], ["Cd", "2a", 0, 0, 0], ["Rh", "2d", 0.5, 0, 0.5], ["O", "4e", 0.1884, 0.0242, 0.2697], ["O", "4e", 0.2663, 0.6878, 0.0397], ["O", "4e", 0.3618, 0.2279, 0.0458]], "relaxed_in": "r²SCAN", "starting_structure": "a calculated one from the Alexandria database"}, "values": {"electron_mass_mₑ": 6.2, "electron_masses_by_direction_mₑ": {"at 10° from a": 3.0, "at 10° from the normal to the ab plane": 7.5, "along b": "over 50"}, "electron_density_of_states_mass_mₑ": 11, "effective_density_of_conduction_states_at_300_K_per_cm3": 9.8e+20, "distance_to_the_next_conduction_band_of_its_spin_eV": 0.0, "hole_mass_mₑ": 8.2, "hole_masses_by_direction_mₑ": {"at 5° from the normal to the ab plane": 5.0, "at 5° from a": 8.6, "along b": 20}, "hole_density_of_states_mass_mₑ": 11, "effective_density_of_valence_states_at_300_K_per_cm3": 9.5e+20, "distance_to_the_next_valence_band_of_its_spin_eV": 0.0}, "ground_state": {"method": "r²SCAN", "program": "dft", "energy_above_hull_meV_per_atom": 4, "magnetic_order": "antiferromagnetic"}, "notes_on_the_results": {"notes": ["Electrons: 3.03 mₑ at 10° from a, 7.50 at 10° from the normal to the ab plane and 57 along b, with a harmonic mean of 6.23. Their density-of-states mass, with all bands and valleys, is 11.5 mₑ. At the edge's own wavevector, the next band of its spin lies 0.09 eV higher. Among the states within 0.1 eV of the edge, that vertical distance falls to zero.", "Two bands of one spin meet at the valence top, to within 5 meV.", "The gap of these bands, 0.74 eV, is well under HSE06's, 1.56, so their edges may be other states than the real ones, or have other shapes.", "The magnetic cell is twice as large as the crystal's primitive cell. That folds the bands, so the next band can be the same one, brought from another wavevector.", "The remaining notes are on the crystal's structure and ground state.", "Without a U, the gap in r²SCAN of a compound with moments on an open d shell can be several times too narrow.", "The ground state leaves out spin–orbit coupling, which is strong on Rh, and can change or remove the moments, and with them the order and any gap."], "on_the_method": {"known_error": "We have no test on magnets or on bands as narrow as its electrons' and holes', whose masses depend strongly on the functional, and whose real carriers often hop as small polarons."}}, "run_times": {"this_property": ["r²SCAN single point with band energies, 8 runs (40 atoms, 96 k-points, spin-polarised): from 51 s (bands at 38 k-points) to 10 min (bands at 160 k-points) on 16 vCPUs, summing to 51 min.", "BoltzTraP2, band interpolation and Boltzmann transport (40 atoms, 40 bands, 524 irreducible k-points): 10 s on 4 vCPUs (Intel Xeon).", "Together these used 14 vCPU-hours."]}}